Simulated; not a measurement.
{"formula": "TlCeMgBr6", "space_group": "P-31c", "property": "band gap", "method": {"name": "HSE06, without phonons or spin–orbit coupling", "program": "dft", "known_error": "We have no test on such magnets, and in our tests on 44 magnetic insulators of 3d metals HSE06 missed the measured gap by 0.7 eV on average."}, "notes": ["The least direct gap is taken within one spin.", "Spin–orbit coupling, which is left out, may narrow this gap.", "In our tests on 202 insulators with thallium, it took 0.15 eV off the gap in the median, and up to 1.0.", "The remaining notes are on the crystal's structure and ground state.", "r²SCAN+U can choose the wrong magnetic order, or give one to a crystal that really has none."], "caution": "The crystal's structure or ground state is in some doubt; see the notes after the results.", "structure": {"cell": {"a": 7.298, "c": 14.202}, "sites": [["Tl", "2b", 0, 0, 0], ["Ce", "2c", "1/3", "2/3", 0.25], ["Mg", "2d", "2/3", "1/3", 0.25], ["Br", "12i", 0.024, 0.3801, 0.6379]], "relaxed_in": "r²SCAN+U (U = 1 eV on Ce)", "starting_structure": "a calculated one from the Alexandria database"}, "values": {"band_gap_eV": 4.5, "gap_type": "indirect, but nearly direct", "valence_top_at": "Γ", "conduction_bottom_at": "M", "least_direct_gap_eV": 4.52, "least_direct_gap_at": "Γ", "band_gap_with_spin_orbit_eV": null, "sizes_of_the_largest_moments_within_atomic_spheres_μB": {"Ce": 0.99}}, "ground_state": {"method": "r²SCAN+U", "program": "dft", "energy_above_hull_meV_per_atom": 41, "band_gap_eV": 2.13, "band_gap_with_spin_orbit_eV": 2.04, "magnetic_order": "ferromagnetic", "kind_of_order_is_decided_in_this_method": false}, "notes_on_the_results": {"notes": ["Both edges belong to the majority spin.", "HSE06 with spin–orbit coupling isn't set up here for magnets. The change that the coupling makes in r²SCAN+U would leave a gap of 4.41 eV, but what it does to this partly filled shell there needn't hold in HSE06.", "The remaining notes are on the crystal's structure and ground state.", "The magnetic order is undecided, since the lowest states are too close to rank with confidence. The spins lie 7.3 Å or more apart and hardly couple, so they would be paramagnetic at all but the lowest temperatures."]}, "run_times": {"this_property": ["HSE06 single point with band energies (18 atoms, 12 k-points, bands at 2 k-points, spin-polarised): 3.5 min on 16 vCPUs (Intel Xeon)."]}}